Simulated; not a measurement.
{"formula": "RbNa5Be8O11", "space_group": "P-1", "property": "elastic stiffness", "method": {"name": "r²SCAN, from the stresses under strains of about 1% with the atoms relaxed, at 0 K", "program": "dft", "known_error": "In our tests of r²SCAN on semiconductors and insulators without moments, the bulk modulus was typically 6% from the measured one (167 crystals), and the shear modulus 4%, mostly too high (57)."}, "notes": ["The constants are the independent ones, in Voigt's notation, with x along a and y in the plane of a and b.", "The first three moduli are a polycrystal's, as Hill's means of Reuss's and Voigt's bounds, and they give the sound speeds and the Debye temperature. The hydrostatic bulk modulus is a single crystal's, in the limit of zero pressure. The minimum conductivity is Cahill's estimate of what vibrations alone would carry in the same solid fully disordered, at high temperature, and isn't the crystal's.", "An elastically stable crystal can still have unstable vibrations.", "The remaining notes are on the crystal's structure and ground state.", "The gap in r²SCAN is typically 20 to 30% too narrow, by our tests."], "caution": "Some of these results are doubtful; see the notes after them.", "structure": {"cell": {"a": 6.422, "b": 9.436, "c": 10.577, "alpha": 64.39, "beta": 89.39, "gamma": 70.19}, "sites": [["Rb", "2i", 0.2474, 0.265, 0.438], ["Na", "2i", 0.0899, 0.8636, 0.644], ["Na", "2i", 0.1283, 0.3601, 0.1278], ["Na", "2i", 0.2467, 0.0551, 0.0178], ["Na", "2i", 0.2512, 0.5552, 0.5273], ["Na", "2i", 0.262, 0.7663, 0.9619], ["Be", "2i", 0.0393, 0.1569, 0.7159], ["Be", "2i", 0.095, 0.6556, 0.2014], ["Be", "2i", 0.2155, 0.3914, 0.8532], ["Be", "2i", 0.2759, 0.8876, 0.3496], ["Be", "2i", 0.3331, 0.2182, 0.7409], ["Be", "2i", 0.3865, 0.7146, 0.2276], ["Be", "2i", 0.4455, 0.5882, 0.7746], ["Be", "2i", 0.4942, 0.9073, 0.7544], ["O", "2i", 0.0168, 0.3524, 0.9276], ["O", "2i", 0.0689, 0.8556, 0.4135], ["O", "2i", 0.0705, 0.3473, 0.678], ["O", "2i", 0.1249, 0.8419, 0.1644], ["O", "2i", 0.2132, 0.5732, 0.7811], ["O", "2i", 0.2875, 0.065, 0.2884], ["O", "2i", 0.304, 0.0403, 0.78], ["O", "2i", 0.3621, 0.5392, 0.2558], ["O", "2i", 0.4341, 0.2353, 0.8762], ["O", "2i", 0.4687, 0.7415, 0.7812], ["O", "2i", 0.4842, 0.7315, 0.3614]], "relaxed_in": "r²SCAN", "starting_structure": "a measured one from the Crystallography Open Database"}, "values": {"bulk_modulus_GPa": 72.9, "shear_modulus_GPa": 40.2, "young_modulus_GPa": 102, "poisson_ratio": 0.27, "elastically_stable": true, "elastic_constants_GPa": {"C11": 204, "C12": 44.2, "C13": 31.2, "C22": 196, "C23": 36.6, "C33": 91.9, "C44": 26.8, "C55": 21.8, "C66": 58.6, "C14": 0.6, "C15": -15.0, "C16": 8.1, "C24": -2.2, "C25": -3.4, "C26": -2.2, "C34": -7.9, "C35": -4.3, "C36": 2.1, "C45": 1.8, "C46": -11.4, "C56": 3.5}, "density_g_per_cm3": 2.77, "hydrostatic_bulk_modulus_GPa": 66.2, "bulk_modulus_bounds_GPa": [66.2, 79.5], "shear_modulus_bounds_GPa": [33.6, 46.8], "universal_anisotropy_index": 2.2, "bulk_over_shear_modulus": 1.81, "young_moduli_along_x_y_z_GPa": [176, 176, 80.0], "linear_compressibilities_along_x_y_z_per_TPa": [3.25, 2.76, 9.09], "longitudinal_sound_speed_km_per_s": 6.75, "transverse_sound_speed_km_per_s": 3.81, "mean_sound_speed_km_per_s": 4.23, "debye_temperature_K": 571, "minimum_lattice_thermal_conductivity_W_per_m_K": 1.6}, "ground_state": {"method": "r²SCAN", "program": "dft", "energy_above_hull_meV_per_atom": 0, "magnetic_order": "none"}, "notes_on_the_results": {"notes": ["The crystal is so anisotropic that its polycrystal's shear modulus, and what follows from that, is only a rough guide."]}, "run_times": {"this_property": ["r²SCAN relaxation in a fixed cell for the elastic constants, 13 runs (50 atoms, 45 k-points): from 23 s (5 steps) to 86 s (6 steps) on 16 vCPUs, summing to 11 min."]}}